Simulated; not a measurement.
{"formula": "VPd6Te", "space_group": "P4/mmm", "property": "Bader charges", "method": {"name": "r²SCAN, with Bader's analysis of the density", "program": "our DFT code", "known_error": "In our tests on over 100 crystals, our DFT code's and VASP's mean charges of an element differed by 0.01 e in the median, and by about 0.3 e at most, in perchlorates, where our DFT code's match a calculation with all the electrons."}, "notes": ["Sites are numbered by element in the order of the structure's list, and are given only where an element's atoms differ by 0.05 e or more.", "A Bader charge is not an oxidation state: in a salt it's usually smaller, and in an alloy it also counts how the atoms share the space.", "Our own script averages the atoms' charges, and gives any maximum of the density on a bond between two like atoms of a non-metal or metalloid to those atoms.", "Electrons between the atoms, as in an electride, count as an atom's unless the density has a maximum there.", "The values leave out spin–orbit coupling.", "The remaining notes are on the crystal's structure and ground state.", "r²SCAN can give a metal moments that are too large, or that the real one lacks, and can choose the wrong order."], "caution": "The crystal's structure or ground state is in some doubt; see the notes after the results.", "structure": {"cell": {"a": 3.959, "c": 7.997}, "sites": [["V", "1a", 0, 0, 0], ["Pd", "1c", 0.5, 0.5, 0], ["Pd", "1d", 0.5, 0.5, 0.5], ["Pd", "4i", 0, 0.5, 0.2336], ["Te", "1b", 0, 0, 0.5]], "relaxed_in": "r²SCAN", "starting_structure": "a calculated one from the Alexandria database"}, "values": {"mean_charges_e": {"V": 1.29, "Pd": -0.26, "Te": 0.25}, "charges_of_unlike_sites_e": {"Pd1": -0.33, "Pd2": -0.12, "Pd3": -0.27}, "mean_basin_volumes_Å3": {"V": 10.2, "Pd": 16.0, "Te": 19.4}}, "ground_state": {"method": "r²SCAN", "program": "our DFT code", "energy_above_hull_meV_per_atom": 54, "magnetic_order": "antiferromagnetic", "kind_of_order_is_decided_in_this_method": false}, "notes_on_the_results": {"notes": ["The remaining notes are on the crystal's structure and ground state.", "The magnetic order is undecided, since the lowest states are too close to rank with confidence."]}, "run_times": {"this_property": ["Our DFT code, r²SCAN single point with Bader charges (16 atoms, 392 k-points, spin-polarised): 60 s on 16 vCPUs (AMD EPYC)."]}}